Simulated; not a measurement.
{"formula": "VWRuPt", "space_group": "Pmmm", "property": "orbital make-up of the electronic states", "method": {"name": "r²SCAN, with Löwdin's projections of the states", "program": "our DFT code", "known_error": "In our tests on 61 crystals, our DFT code and VASP agreed within 0.05 eV on a centre and 1 point on a share nine times in ten, but another choice of orbitals often changes a share by 10 to 60% of itself, and typically moves a centre by 0.1 eV, or by 0.3 for an early metal's d and 0.7 for a metal's p."}, "notes": ["Our DFT code projects the states on free atoms' orbitals, made orthogonal by Löwdin's method, and our own script averages over energy, so counts and shares are approximate.", "A shell's centre is the mean energy of the middle 80% of its filled states, over all its element's atoms, and its marks are the means around their 10% and 90% points. Its count includes its share of the bonds, so a formally empty shell has one too.", "Energies are from the Fermi level, and states are counted down to −12 eV, or −17 for V 3d and W 5d. A shell may have gaps between its marks, so its centre is a mean and needn't be a level. Weight in a distant band can pull a mark far out, and the centre too.", "Densities of states are of both spins, and are converged to about 5%, except beside narrow peaks and in dips. Those at the Fermi level are averaged over about 0.1 eV, so beside a steep edge they take in its tail.", "The rest of the states lies in shells that aren't named, such as most elements' outer s, or in no orbital, as between the atoms. Most metals' empty p shells aren't projected on, so their neighbours' counts and shares take in part of that weight.", "These states are calculated without spin–orbit coupling, which would split Pt 5d and W 5d."], "values": {"filled_shells": {"V 3d": {"electrons_per_atom": 3.9, "centre_eV": -1.86, "lower_mark_eV": -5.2, "upper_mark_eV": -0.3}, "W 5d": {"electrons_per_atom": 4.9, "centre_eV": -2.93, "lower_mark_eV": -5.8, "upper_mark_eV": -0.6}, "Ru 4d": {"electrons_per_atom": 7.3, "centre_eV": -2.81, "lower_mark_eV": -5.5, "upper_mark_eV": -0.8}, "Pt 5d": {"electrons_per_atom": 8.7, "centre_eV": -4.45, "lower_mark_eV": -5.9, "upper_mark_eV": -1.7}}, "states_at_the_fermi_level_per_eV_per_atom": 0.69, "mean_states_per_eV_per_atom_in_ranges_from_the_fermi_level": {"−1.5 to 0 eV": 1.08, "−0.3 to 0 eV": 0.82, "0 to 0.3 eV": 0.61, "0 to 1.5 eV": 0.8}, "shares_at_the_fermi_level_percent": {"V 3d": 39, "W 5d": 23, "Ru 4d": 20, "Pt 5d": 7, "the rest": 11}, "states_at_the_fermi_level_per_eV_per_atom_of_its_element": {"V 3d": 1.08, "W 5d": 0.65, "Ru 4d": 0.54, "Pt 5d": 0.21}}, "structure": {"cell": {"a": 3.814, "b": 3.819, "c": 3.934}, "sites": [["V", "1a", 0, 0, 0], ["W", "1d", 0.5, 0, 0.5], ["Ru", "1g", 0, 0.5, 0.5], ["Pt", "1f", 0.5, 0.5, 0]], "relaxed_in": "r²SCAN", "starting_structure": "a calculated one from the Alexandria database"}, "ground_state": {"method": "r²SCAN", "program": "our DFT code", "energy_above_hull_meV_per_atom": 84, "magnetic_order": "none"}, "notes_on_the_results": {"notes": ["Within 1.5 eV of the Fermi level the density of states, per eV and atom and averaged over about 0.1 eV, is highest (1.32) at the upper end of that range. Within 1.5 eV of the Fermi level it is lowest (0.54) at +0.45 eV."]}, "run_times": {"this_property": ["Our DFT code, r²SCAN single point with density of states (4 atoms, 9×9×9 k-mesh, 17×17×17 k-mesh for the density of states): 33 s on 4 vCPUs (AMD EPYC)."]}}